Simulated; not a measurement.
{"formula": "LiMgPO4", "space_group": "Pnma", "property": "relaxed structure and ground state", "method": {"name": "r²SCAN+rVV10", "program": "dft", "in_general": "The crystal is relaxed with density functional theory in a plane-wave PAW code, using r²SCAN+rVV10, with spin. That is r²SCAN, a meta-GGA functional, with the nonlocal rVV10 term for dispersion forces. DFT starts from a learned potential's guess (PET-MAD or PET-OMat) where that lies near the starting structure, and from the starting structure too where the guess goes far. A few collinear magnetic orders are tried wherever a moment survives, and the relaxation keeps the starting symmetry unless such an order lowers it. All this is at 0 K, for perfectly ordered crystals, without zero-point energy, spin–orbit coupling or a Hubbard U."}, "values": {"volume_Å3_per_atom": 9.85, "density_g_per_cm3": 3.04, "formation_energy_eV_per_atom": -2.815, "cohesive_energy_eV_per_atom": 5.44, "band_gap_eV": 6.47, "least_direct_gap_eV": 6.47, "magnetic_order": "none"}, "structure": {"cell": {"a": 10.078, "b": 5.867, "c": 4.664}, "sites": [["Li", "4a", 0, 0, 0], ["Mg", "4c", 0.2229, 0.25, 0.4816], ["P", "4c", 0.4062, 0.25, 0.9159], ["O", "4c", 0.0487, 0.25, 0.703], ["O", "4c", 0.4003, 0.25, 0.2424], ["O", "8d", 0.1657, 0.5425, 0.278]], "relaxed_in": "r²SCAN+rVV10", "starting_structure": "a measured one from the Crystallography Open Database", "before_relaxation": {"space_group": "Pnma", "cell": {"a": 10.147, "b": 5.909, "c": 4.692}, "sites": [["Li", "4a", 0, 0, 0], ["Mg", "4c", 0.2217, 0.25, 0.482], ["P", "4c", 0.4048, 0.25, 0.9169], ["O", "4c", 0.0463, 0.25, 0.6986], ["O", "4c", 0.3983, 0.25, 0.241], ["O", "8d", 0.1664, 0.5442, 0.2804]]}}, "measured": ["Measured at an unlisted temperature: a = 10.147 Å, b = 5.909 Å and c = 4.692 Å (Journal of Crystallographic and Spectroscopic Research 12, 99, 1982; COD 1530053). The relaxed volume is 2.0% smaller. In the measured cell, the relaxed fractional coordinates put every atom within 0.04 Å of its measured place."], "notes_on_the_results": {"notes": ["Relaxed LiMgPO₄: space group Pnma, 28 atoms in the primitive cell, 9.85 Å³ per atom, 3.04 g/cm³", "Neighbours: Li has 6 O (2 at 2.08, 2 at 2.13 and 2 at 2.15 Å) [LiO₆ octahedron, angles 72 to 108°]. Mg has 6 O (3 at 2.04, 1 at 2.11 and 2 at 2.16 Å) [MgO₆ octahedron, angles 69 to 114°]. P has 4 O (1 at 1.52, 1 at 1.54 and 2 at 1.56 Å). O1 has 1 P at 1.54 Å, 1 Mg at 2.04 Å and 2 Li at 2.08 Å. O2 has 1 P at 1.52 Å, 1 Mg at 2.11 Å and 2 Li at 2.15 Å. O3 has 1 P at 1.56 Å, 2 Mg at 2.04 and 2.16 Å and 1 Li at 2.13 Å. The shortest Li–Li distance is 2.93 Å, Li–Mg 3.16 Å and Mg–Mg 3.79 Å.", "Formation energy: −2.815 eV per atom, from bcc Li (space group Im-3m), hcp Mg (space group P6_3/mmc), black P (space group Cmce; measured enthalpies start from red P or else from white P, which lies higher) and O₂ molecules.", "Magnetism: no moments survive from a start with parallel spins.", "Band gap (r²SCAN+rVV10): 6.47 eV, direct, at Γ."]}, "run_times": {"this_calculation": ["The learned potential PET-MAD, first guess at the structure, which DFT may not use (28 atoms): 13 s on 4 vCPUs (AMD EPYC).", "r²SCAN+rVV10 single point, 2 runs (28 atoms): 6 s (36 k-points, spin-polarised) and 6 s (144 k-points) on 16 vCPUs (AMD EPYC).", "r²SCAN+rVV10 relaxation (28 atoms, 36 k-points, 6 steps): 6 s on 16 vCPUs (AMD EPYC).", "r²SCAN+rVV10 single point with band energies (28 atoms, 36 k-points, bands at 72 k-points): 10 s on 16 vCPUs (AMD EPYC).", "r²SCAN+rVV10 single point with band energies (28 atoms, 36 k-points, bands at 4 k-points): 7 s on 4 vCPUs (AMD EPYC).", "Together these used 8.8 vCPU-minutes."]}}